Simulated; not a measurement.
{"formula": "NbPd2Ag", "space_group": "P4/mmm", "property": "Bader charges", "method": {"name": "r²SCAN, with Bader's analysis of the density", "program": "our DFT code", "known_error": "In our tests on over 100 crystals, our DFT code's and VASP's mean charges of an element differed by 0.01 e in the median, and by about 0.3 e at most, in perchlorates, where our DFT code's match a calculation with all the electrons."}, "notes": ["A Bader charge is not an oxidation state: in a salt it's usually smaller, and in an alloy it also counts how the atoms share the space.", "Our own script averages the atoms' charges, and gives any maximum of the density on a bond between two like atoms of a non-metal or metalloid to those atoms.", "Electrons between the atoms, as in an electride, count as an atom's unless the density has a maximum there."], "values": {"mean_charges_e": {"Nb": 1.08, "Pd": -0.56, "Ag": 0.05}, "mean_basin_volumes_Å3": {"Nb": 13.8, "Pd": 17.2, "Ag": 16.3}}, "structure": {"cell": {"a": 2.86, "c": 7.898}, "sites": [["Nb", "1a", 0, 0, 0], ["Pd", "2h", 0.5, 0.5, 0.2421], ["Ag", "1b", 0, 0, 0.5]], "relaxed_in": "r²SCAN", "starting_structure": "a calculated one from the Alexandria database"}, "ground_state": {"method": "r²SCAN", "program": "our DFT code", "energy_above_hull_meV_per_atom": 86, "magnetic_order": "none"}, "run_times": {"this_property": ["Our DFT code, r²SCAN single point with Bader charges (4 atoms, 3,240 k-points): 16 s on 4 vCPUs (AMD EPYC)."]}}